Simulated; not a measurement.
{"formula": "Ba2Co2AlF11", "space_group": "P3_2", "property": "electric field gradients and quadrupole couplings", "method": {"name": "r²SCAN+U (U = 2.3 eV on Co)", "program": "dft", "known_error": "In our tests on 74 crystals, none a known magnet or with a U, 83 quadrupole couplings lay typically 10% from the measured ones, but small ones can be far off, and in four salts with nearly degenerate d orbitals Fe's Mössbauer splittings were mostly 1.6 to 3 times too large."}, "notes": ["The gradients are for atoms at rest. Vzz is the tensor's principal value of largest size. A coupling is the size of eQVzz/h, for the isotope's tabulated quadrupole moment Q (Stone, IAEA, INDC(NDS)-0833, 2021). A site's number counts its element's sites in the structure's order.", "The gradients are those of the magnetic state, whose order, uneven filling of the orbitals or slight distortion can give a site a gradient or an asymmetry that the structure's symmetry forbids. Where it makes a site's atoms differ, the largest is given. An NQR line leaves out the hyperfine field of that order, which would split it.", "The remaining notes are on the crystal's structure and ground state.", "In our tests on five chlorides and bromides, the gap in r²SCAN with a U was up to 1.5 eV too narrow. We have tested no fluoride, whose gap may be several eV too narrow.", "r²SCAN+U can choose the wrong magnetic order, or give one to a crystal that really has none."], "caution": "Some of these results are doubtful; see the notes after them.", "structure": {"cell": {"a": 7.318, "c": 14.135}, "sites": [["Ba", "3a", 0.0159, 0.1725, 0], ["Ba", "3a", 0.5266, 0.2028, 0.802], ["Co", "3a", 0.1042, 0.4783, 0.7455], ["Co", "3a", 0.3286, 0.3138, 0.5867], ["Al", "3a", 0.1674, 0.5054, 0.2644], ["F", "3a", 0.0329, 0.1781, 0.5474], ["F", "3a", 0.0842, 0.3971, 0.1525], ["F", "3a", 0.0707, 0.7253, 0.0548], ["F", "3a", 0.0756, 0.6023, 0.6049], ["F", "3a", 0.2171, 0.564, 0.8906], ["F", "3a", 0.2288, 0.5879, 0.3865], ["F", "3a", 0.2489, 0.0084, 0.6457], ["F", "3a", 0.3099, 0.1219, 0.1128], ["F", "3a", 0.4259, 0.3911, 0.9408], ["F", "3a", 0.4141, 0.3245, 0.4498], ["F", "3a", 0.5746, 0.2008, 0.2904]], "relaxed_in": "r²SCAN+U (U = 2.3 eV on Co)", "starting_structure": "a calculated one from the Materials Project"}, "values": {"sites": {"Ba1": {"Vzz_1e21_V_per_m2": -9.69, "asymmetry": 0.79, "isotope": "137Ba", "quadrupole_coupling_size_MHz": 55.3, "highest_NQR_line_MHz": 30.4}, "Ba2": {"Vzz_1e21_V_per_m2": -7.89, "asymmetry": 0.78, "isotope": "137Ba", "quadrupole_coupling_size_MHz": 45.1, "highest_NQR_line_MHz": 24.7}, "Co1": {"Vzz_1e21_V_per_m2": 8.92, "asymmetry": 0.33, "isotope": "59Co", "quadrupole_coupling_size_MHz": 90.6, "highest_NQR_line_MHz": 19.2}, "Co2": {"Vzz_1e21_V_per_m2": -8.85, "asymmetry": 0.57, "isotope": "59Co", "quadrupole_coupling_size_MHz": 89.9, "highest_NQR_line_MHz": 18.6}, "Al": {"Vzz_1e21_V_per_m2": 1.55, "asymmetry": 0.75, "Vzz_axis": "towards a neighbouring F", "isotope": "27Al", "quadrupole_coupling_size_MHz": 5.5, "highest_NQR_line_MHz": 1.52}, "F1": {"Vzz_1e21_V_per_m2": 5.13, "asymmetry": 0.21}, "F2": {"Vzz_1e21_V_per_m2": 7.24, "asymmetry": 0.34}, "F3": {"Vzz_1e21_V_per_m2": -6.68, "asymmetry": 0.63}, "F4": {"Vzz_1e21_V_per_m2": 5.11, "asymmetry": 0.9}, "F5": {"Vzz_1e21_V_per_m2": 6.15, "asymmetry": 0.61}, "F6": {"Vzz_1e21_V_per_m2": -5.58, "asymmetry": 0.69}, "F7": {"Vzz_1e21_V_per_m2": 5.36, "asymmetry": 0.47}, "F8": {"Vzz_1e21_V_per_m2": 5.56, "asymmetry": 0.29}, "F9": {"Vzz_1e21_V_per_m2": 5.3, "asymmetry": 0.12}, "F10": {"Vzz_1e21_V_per_m2": -4.46, "asymmetry": 0.77}, "F11": {"Vzz_1e21_V_per_m2": 4.49, "asymmetry": 0.41}}}, "ground_state": {"method": "r²SCAN+U", "program": "dft", "energy_above_hull_meV_per_atom": 32, "magnetic_order": "ferrimagnetic", "kind_of_order_is_decided_in_this_method": false}, "notes_on_the_results": {"notes": ["By Löwdin's projections, Al's p orbital along the axis of Vzz holds 0.38 electrons, and the two across it 0.38 each on average. These counts move charge from anions to cations, so they compare only between sites with like neighbours, and to about 0.03 electron. In our tests an imbalance of under 0.2 electron followed the gradient poorly.", "Where the asymmetry is near 1, Vzz's sign and axis say little.", "The remaining notes are on the crystal's structure and ground state.", "The magnetic order is undecided, since the lowest states are too close to rank with confidence. Its opposed Co moments are equal, as in an antiferromagnet, and it counts as ferrimagnetic only because no symmetry relates their sites.", "The electrons with a U may settle in several states, and this is the lowest that a search found in this cell."]}, "run_times": {"this_property": ["r²SCAN+U single point with electric field gradients (48 atoms, 72 k-points, spin-polarised): 6.7 min on 16 vCPUs (AMD EPYC).", "r²SCAN+U single point (48 atoms, 72 k-points, spin-polarised): 7.4 min on 16 vCPUs (AMD EPYC).", "Together these used 3.7 vCPU-hours."]}}